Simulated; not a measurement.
{"formula": "BaCu4Sb2", "space_group": "R-3m", "property": "relaxed structure and formation energy", "method": {"name": "r²SCAN", "program": "dft", "known_error": "On compounds other than oxides and halides in our tests, it missed measured formation enthalpies by 0.06 eV per atom and volumes by 1.6% on average. Its competing phases and elements may have used any of our builds. Put on one zero, their energies agreed within 0.13 meV per atom in nine of ten, but about one magnetic run in fifty ended in another state."}, "notes": ["A learned potential took the relaxation's first steps, and DFT finished it. No distortion of lower symmetry was looked for, except any that an order of spins or orbitals brings, so the crystal may be unstable against one.", "The values with spin–orbit coupling rest on a further run, with no atom moved. All the others leave it out.", "The hull is built from a list of measured and predicted phases of these elements, in the same method. Most of those were relaxed by a learned potential and then loosely by DFT, which in a few left the potential's cell as it was.", "In our tests the cohesive energies of 22 transition metals missed by 0.4 eV per atom on average, and a compound carries its elements' errors in proportion.", "The states at the Fermi level are averaged over about 0.1 eV.", "A label such as Cu1 counts that element's sites, in the structure's order.", "The formation energy is relative to bcc Ba, fcc Cu and rhombohedral Sb.", "Our list of phases has no other structure of this formula, so none was compared."], "values": {"formation_energy_eV_per_atom": -0.304, "energy_above_hull_meV_per_atom": 88, "cohesive_energy_eV_per_atom": 3.55, "band_gap_eV": 0.0, "states_at_fermi_level_per_eV_per_atom": 0.34, "unenhanced_sommerfeld_coefficient_mJ_per_K2_per_mol_of_atoms": 0.8, "density_g_per_cm3": 7.34, "volume_Å3_per_atom": 20.53, "magnetic_order": "none", "formation_energy_with_spin_orbit_eV_per_atom": -0.303, "band_gap_with_spin_orbit_eV": 0.0, "states_at_fermi_level_with_spin_orbit_per_eV_per_atom": 0.34, "dimensions_of_bonding": 3, "is_polar": false, "nearest_neighbours_Å": {"Cu–Cu": 2.6, "Cu–Sb": 2.61, "Ba–Sb": 3.46}, "neighbours": {"Ba": "6 Sb at 3.46 Å, 8 Cu (2 at 3.69 and 6 at 3.95 Å) and 6 Ba at 4.37 Å", "Cu1": "6 Cu (3 at 2.60 and 3 at 2.85 Å), 4 Sb (1 at 2.64 and 3 at 2.85 Å) and 1 Ba at 3.69 Å [3 more Cu at 3.20 Å]", "Cu2": "4 Cu (3 at 2.60 and 1 at 2.61 Å), 3 Sb at 2.61 Å and 3 Ba at 3.95 Å [3 more Cu at 3.20 Å]", "Sb": "7 Cu (3 at 2.61, 1 at 2.64 and 3 at 2.85 Å) and 3 Ba at 3.46 Å"}, "lowest_mixture_of_other_formulas": [{"formula": "BaCu2Sb2", "space_group": "C2/m", "share_of_atoms": 0.714, "formation_energy_eV_per_atom": -0.549, "structure_is_by_analogy": true}, {"formula": "Cu", "share_of_atoms": 0.286}], "energy_above_that_mixture_meV_per_atom": 88}, "structure": {"cell": {"a": 4.368, "c": 26.094}, "sites": [["Ba", "3a", 0, 0, 0], ["Cu", "6c", 0, 0, 0.1414], ["Cu", "6c", 0, 0, 0.45], ["Sb", "6c", 0, 0, 0.2424]], "relaxed_in": "r²SCAN", "before_relaxation": {"source": "a calculated one from the Alexandria database", "space_group": "R-3m", "cell": {"a": 4.409, "c": 26.216}, "sites": [["Ba", "3a", 0, 0, 0], ["Cu", "6c", 0, 0, 0.1414], ["Cu", "6c", 0, 0, 0.4492], ["Sb", "6c", 0, 0, 0.243]]}}, "notes_on_the_results": {"notes": ["No lower state came from starting with parallel spins."]}, "run_times": {"relaxation_and_ground_state": ["The learned potential PET-MAD, first guess at the structure, which DFT may not use (7 atoms): 12 s on 4 vCPUs (Intel Xeon).", "r²SCAN single point, 5 runs (7 atoms): from 8 s (256 k-points, light settings) to 18 s (722 k-points) on 4 vCPUs (Intel Xeon), summing to 65 s.", "r²SCAN relaxation (7 atoms, 338 k-points, 6 steps): 25 s on 4 vCPUs (Intel Xeon).", "r²SCAN single point with band energies (7 atoms, 392 k-points, bands at 156 k-points): 35 s on 4 vCPUs (Intel Xeon).", "r²SCAN single point with density of states (7 atoms, 196 k-points, 1,568-point k-mesh for the density of states): 18 s on 4 vCPUs (Intel Xeon).", "r²SCAN+SOC single point with density of states (7 atoms, 196 k-points, 1,568-point k-mesh for the density of states): 34 s on 16 vCPUs (Intel Xeon).", "Together these used 19 vCPU-minutes."]}}